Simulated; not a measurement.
{"formula": "ZrTaRu2", "space_group": "P4/mmm", "property": "magnetic ground state among collinear orders", "method": {"name": "r²SCAN", "program": "dft", "known_error": "On metals with no moment on V to Ni or in an f shell in our tests, it told rightly whether a magnet has a net moment or is an antiferromagnet in 4 of 7, gave moments to 7 of 18 that have no magnetic order, and made weak magnets' moments several times too large. Its competing phases and elements may have used any of our builds. Put on one zero, their energies agreed within 0.13 meV per atom in nine of ten, but about one magnetic run in fifty ended in another state."}, "notes": ["The moments are spins alone, and a site's is that within a sphere whose radius is about 0.4 of its atom's shortest bond.", "The values with spin–orbit coupling rest on a further run, with no atom moved and the spins started along c. All the others leave it out.", "The polarisation is averaged over about 0.1 eV."], "caution": "Some of these results are doubtful; see the notes after them.", "values": {"magnetic_order": "ferromagnetic", "kind_of_order_is_decided_in_this_method": false, "net_moment_μB_per_formula_unit": 0.37, "magnetisation_T": 0.065, "site_moments_μB": {"Ru": 0.23}, "spin_polarisation_at_fermi_level_percent": 48, "with_spin_orbit": {"sizes_of_spin_moments_μB": {"Ru": 0.22}, "net_spin_moment_μB_per_formula_unit": 0.35}, "without_it_on_the_same_k_points": {"sizes_of_spin_moments_μB": {"Ru": 0.23}, "net_spin_moment_μB_per_formula_unit": 0.36}, "list_of_orders": [{"order": "no moments", "energy_meV_per_magnetic_atom": -0.4}, {"order": "parallel spins", "energy_meV_per_magnetic_atom": 0}]}, "structure": {"cell": {"a": 4.554, "c": 3.171}, "sites": [["Zr", "1a", 0, 0, 0], ["Ta", "1c", 0.5, 0.5, 0], ["Ru", "2e", 0, 0.5, 0.5]], "relaxed_in": "r²SCAN", "starting_structure": "a calculated one from the Alexandria database"}, "ground_state": {"method": "r²SCAN", "program": "dft", "energy_above_hull_meV_per_atom": 59}, "notes_on_the_results": {"notes": ["By their coarse meshes of k-points, the list's energies can be several meV off.", "The magnetic order is undecided, since the lowest states are too close to rank with confidence. One of them has no moments, and the values are for another. DFT often gives a metal weak moments that the real one lacks, so this one's may not be real.", "This is the lowest state found from seven collinear starts. The list's distances and energies, per Ru, are from rougher runs with fewer k-points, on the structure relaxed from parallel spins. With the two compared states relaxed and with the full k-points, the best other state lies 1.8 meV per Ru higher."]}}